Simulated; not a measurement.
{"series": "desorption of a radical, as the reaction changes (crystal: GaAs; face: (001)-β2(2×4); cover of the other sites: none; other atom's group: nothing; at a surface As atom)", "what_changes": "the reaction", "about": "These values are gathered from the members' own records, and the series may have further members that aren't given here. A pair of members is compared in the methods that have both. The methods disagree on it if two put it in opposite orders, each by more than any stated margin, and it's otherwise too close to tell if one is within that margin. Signs are counted likewise. A percentage is null where the mean size is within the margin. Agreement between methods doesn't show that they're right.", "quantities": [{"quantity": "the desorption energy, in eV", "methods_and_checks": ["Plane-wave PAW DFT on slabs in the DFT code, with no zero-point terms. A learned potential proposed the structures, r²SCAN+rVV10 converged them, and any other method is a single point on those. Too few measurements were found to check this sort of step. Against the measured barrier to methyl's desorption from GaAs(001), whose face and coverage needn't be ours, r²SCAN+rVV10 was 0.37 eV too low (19% of its size). On the same structures the error was 0.26 eV (13%) in HSE06-D3(BJ), 0.36 eV (18%) in rev-vdW-DF2, 0.74 eV (38%) in RPBE. RPBE has no dispersion term, so can put a state that dispersion binds, as it does a large adsorbed molecule, far too high. The methods' agreement is therefore also counted without it."], "members": [{"member": "CH₃* → CH₃(g)", "r²SCAN+rVV10": 1.42, "HSE06-D3(BJ)": 1.55, "rev-vdW-DF2": 1.5, "RPBE": 1.13}, {"member": "Cl* → Cl(g)", "r²SCAN+rVV10": 1.89, "HSE06-D3(BJ)": 1.88, "rev-vdW-DF2": 1.93, "RPBE": 1.59}, {"member": "C₂H₅* → C₂H₅(g)", "r²SCAN+rVV10": 1.34, "HSE06-D3(BJ)": 1.47, "rev-vdW-DF2": 1.39, "RPBE": 0.91}, {"member": "H* → H(g)", "r²SCAN+rVV10": 1.8, "HSE06-D3(BJ)": 1.73, "rev-vdW-DF2": 1.82, "RPBE": 1.59}], "agreement": {"margin": 0.03, "all methods but RPBE": {"on_each_member's_sign": {"agree": 4, "disagree": 0}, "on_each_pair's_order": {"agree": 6, "disagree": 0}}, "all methods": {"on_each_member's_sign": {"agree": 4, "disagree": 0}, "on_each_pair's_order": {"agree": 5, "disagree": 0, "too_close_to_tell": 1}}, "HSE06-D3(BJ) against r²SCAN+rVV10": {"on_each_member's_sign": {"agree": 4, "disagree": 0}, "on_each_pair's_order": {"agree": 6, "disagree": 0}, "mean_difference": 0.045, "mean_absolute_difference_as_percent_of_the_mean_size": 5.3, "mean_absolute_difference_in_changes_between_members_as_percent_of_their_mean_size": 36.5}, "rev-vdW-DF2 against r²SCAN+rVV10": {"on_each_member's_sign": {"agree": 4, "disagree": 0}, "on_each_pair's_order": {"agree": 6, "disagree": 0}, "mean_difference": 0.0475, "mean_absolute_difference_as_percent_of_the_mean_size": 2.9, "mean_absolute_difference_in_changes_between_members_as_percent_of_their_mean_size": 9.4}, "RPBE against r²SCAN+rVV10": {"on_each_member's_sign": {"agree": 4, "disagree": 0}, "on_each_pair's_order": {"agree": 5, "disagree": 0, "too_close_to_tell": 1}, "mean_difference": -0.307, "mean_absolute_difference_as_percent_of_the_mean_size": 19.1, "mean_absolute_difference_in_changes_between_members_as_percent_of_their_mean_size": 33.0}}}]}